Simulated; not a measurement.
{"formula": "ScRh3In2", "space_group": "P-3m1", "property": "relaxed structure and formation energy", "method": {"name": "r²SCAN", "program": "dft", "known_error": "On alloys and other crystals with few anions or none in our tests, it missed measured formation enthalpies by 0.05 eV per atom and volumes by 1.5% on average. Its competing phases and elements may have used any of our builds. Put on one zero, their energies agreed within 0.13 meV per atom in nine of ten, but about one magnetic run in fifty ended in another state."}, "notes": ["A learned potential took the relaxation's first steps, and DFT finished it. No distortion of lower symmetry was looked for, except any that an order of spins or orbitals brings, so the crystal may be unstable against one.", "The hull is built from a list of measured and predicted phases of these elements, in the same method. Most of those were relaxed by a learned potential and then loosely by DFT, which in a few left the potential's cell as it was.", "In our tests the cohesive energies of 22 transition metals missed by 0.4 eV per atom on average, and a compound carries its elements' errors in proportion.", "The states at the Fermi level are averaged over about 0.1 eV.", "A label such as Rh1 counts that element's sites, in the structure's order.", "The formation energy is relative to hcp Sc (ferromagnetic in r²SCAN, unlike the real metal; the moments lower that metal by about 40 meV per Sc atom), fcc Rh and tetragonal In.", "Our list of phases has no other structure of this formula, so none was compared."], "structure": {"cell": {"a": 4.533, "c": 5.522}, "sites": [["Sc", "1a", 0, 0, 0], ["Rh", "1b", 0, 0, 0.5], ["Rh", "2d", "1/3", "2/3", 0.1708], ["In", "2d", "1/3", "2/3", 0.6731]], "relaxed_in": "r²SCAN", "before_relaxation": {"source": "a calculated one from the Alexandria database", "space_group": "P-3m1", "cell": {"a": 4.571, "c": 5.575}, "sites": [["Sc", "1a", 0, 0, 0], ["Rh", "1b", 0, 0, 0.5], ["Rh", "2d", "1/3", "2/3", 0.1707], ["In", "2d", "1/3", "2/3", 0.6737]]}}, "values": {"formation_energy_eV_per_atom": -0.789, "energy_above_hull_meV_per_atom": 5, "cohesive_energy_eV_per_atom": 4.98, "band_gap_eV": 0.0, "states_at_fermi_level_per_eV_per_atom": 0.34, "unenhanced_sommerfeld_coefficient_mJ_per_K2_per_mol_of_atoms": 0.8, "density_g_per_cm3": 9.86, "volume_Å3_per_atom": 16.38, "magnetic_order": "none", "dimensions_of_bonding": 3, "is_polar": false, "nearest_neighbours_Å": {"Rh–In": 2.75, "Sc–Rh": 2.76}, "neighbours": {"Sc": "8 Rh (2 at 2.76 and 6 at 2.78 Å) and 6 In at 3.18 Å", "Rh1": "2 Sc at 2.76 Å, 6 In at 2.79 Å and 6 Rh at 3.19 Å", "Rh2": "5 In (1 at 2.75, 3 at 2.76 and 1 at 2.77 Å), 3 Sc at 2.78 Å and 6 Rh (3 at 3.19 and 3 at 3.23 Å)", "In": "8 Rh at 2.75 to 2.79 Å, 3 Sc at 3.18 Å and 3 In at 3.24 Å"}, "lowest_mixture_of_other_formulas": [{"formula": "ScRh6In5", "space_group": "Cmmm", "share_of_atoms": 0.5, "formation_energy_eV_per_atom": -0.661, "structure_is_from": "Alexandria"}, {"formula": "ScRh2In", "space_group": "Fm-3m", "share_of_atoms": 0.5, "formation_energy_eV_per_atom": -0.926, "structure_is_from": "the Materials Project"}], "energy_above_that_mixture_meV_per_atom": 5}, "notes_on_the_results": {"notes": ["The relaxed crystal is itself among the listed phases, one from Alexandria.", "No lower state came from starting with parallel spins."]}, "run_times": {"relaxation_and_ground_state": ["The learned potential PET-MAD, first guess at the structure, which DFT may not use (6 atoms): 17 s on 4 vCPUs (AMD EPYC).", "r²SCAN single point, 5 runs (6 atoms): from 8 s (100 k-points, spin-polarised) to 12 s (448 k-points, spin-polarised, light settings) on 4 vCPUs (AMD EPYC), summing to 48 s.", "r²SCAN relaxation (6 atoms, 448 k-points, 5 steps): 15 s on 4 vCPUs (AMD EPYC).", "r²SCAN single point with band energies (6 atoms, 525 k-points, bands at 231 k-points): 19 s on 4 vCPUs (AMD EPYC).", "Together these used 6.6 vCPU-minutes."]}}